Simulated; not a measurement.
{"formula": "SnBiAs2", "space_group": "R-3m", "property": "relaxed structure and formation energy", "method": {"name": "r²SCAN+rVV10", "program": "dft"}, "notes": ["A learned potential took the relaxation's first steps, and DFT finished it. No distortion of lower symmetry was looked for, except any that an order of spins or orbitals brings, so the crystal may be unstable against one.", "The values with spin–orbit coupling rest on a further run, with no atom moved. All the others leave it out. In our tests on four compounds of Pb, formation energies lay 0.12 eV per atom below measured enthalpies on average without the coupling, and 0.03 below with it.", "The hull is built from a list of measured and predicted phases of these elements, in the same method. Most of those were relaxed by a learned potential and then loosely by DFT, which in a few left the potential's cell as it was.", "Without spin–orbit coupling, which lowers free atoms of Tl, Pb, Bi and Po, the cohesive energy is too high.", "The states at the Fermi level are averaged over about 0.1 eV.", "Our list of phases has no other structure of this formula, so none was compared."], "values": {"formation_energy_eV_per_atom": -0.029, "energy_above_hull_meV_per_atom": 41, "cohesive_energy_eV_per_atom": 3.06, "band_gap_eV": 0.0, "states_at_fermi_level_per_eV_per_atom": 0.43, "unenhanced_sommerfeld_coefficient_mJ_per_K2_per_mol_of_atoms": 1.0, "density_g_per_cm3": 7.95, "volume_Å3_per_atom": 24.94, "magnetic_order": "none", "formation_energy_with_spin_orbit_eV_per_atom": 0.005, "band_gap_with_spin_orbit_eV": 0.0, "states_at_fermi_level_with_spin_orbit_per_eV_per_atom": 0.52, "dimensions_of_bonding": 3, "is_polar": false, "nearest_neighbours_Å": {"Sn–As": 2.87, "Bi–As": 2.98}, "neighbours": {"Sn": "6 As at 2.87 Å [SnAs₆ octahedron]", "Bi": "6 As at 2.98 Å [BiAs₆ octahedron]", "As": "3 Sn at 2.87 Å and 3 Bi at 2.98 Å"}, "lowest_mixture_of_other_formulas": [{"formula": "BiAs", "space_group": "R3m", "share_of_atoms": 0.5, "formation_energy_eV_per_atom": -0.046, "structure_is_by_analogy": true}, {"formula": "SnAs", "space_group": "I4mm", "share_of_atoms": 0.5, "formation_energy_eV_per_atom": -0.094, "structure_is_by_analogy": true}], "energy_above_that_mixture_meV_per_atom": 41}, "structure": {"cell": {"a": 4.123, "c": 20.323}, "sites": [["Sn", "3a", 0, 0, 0], ["Bi", "3b", 0, 0, 0.5], ["As", "6c", 0, 0, 0.2545]], "relaxed_in": "r²SCAN+rVV10", "before_relaxation": {"source": "a calculated one from the Alexandria database", "space_group": "R-3m", "cell": {"a": 4.209, "c": 20.293}, "sites": [["Sn", "3a", 0, 0, 0], ["Bi", "3b", 0, 0, 0.5], ["As", "6c", 0, 0, 0.2539]]}}, "notes_on_the_results": {"notes": ["Through its 6 As, Sn shares edges with 6 Sn and 6 Bi, and corners with 6 Bi. Through its 6 As, Bi shares edges with 6 Sn and 6 Bi, and corners with 6 Sn.", "The formation energy is relative to grey Sn, rhombohedral Bi and grey As.", "No moments survive from a start with parallel spins."], "on_the_method": {"known_error": "On compounds with a large volume per atom in our tests, it missed measured formation enthalpies by 0.06 eV per atom and volumes by 1.7% on average. Its competing phases and elements may have used any of our builds. Put on one zero, their energies agreed within 0.13 meV per atom in nine of ten, but about one magnetic run in fifty ended in another state."}}, "run_times": {"relaxation_and_ground_state": ["The learned potential PET-MAD, first guess at the structure, which DFT may not use (4 atoms): 10 s on 4 vCPUs (AMD EPYC).", "r²SCAN+rVV10 single point, 3 runs (4 atoms): from 7 s (108 k-points, spin-polarised) to 9 s (392 k-points, spin-polarised, light settings) on 4 vCPUs (AMD EPYC), summing to 23 s.", "r²SCAN+rVV10 relaxation (4 atoms, 392 k-points, 5 steps): 11 s on 4 vCPUs (AMD EPYC).", "r²SCAN+rVV10 relaxation (4 atoms, 2,048 k-points, 4 steps): 8 s on 16 vCPUs (AMD EPYC).", "r²SCAN+rVV10 single point with band energies (4 atoms, 500 k-points, bands at 213 k-points): 10 s on 4 vCPUs (AMD EPYC).", "r²SCAN+rVV10 single point with density of states (4 atoms, 1,372 k-points): 16 s on 4 vCPUs (AMD EPYC).", "r²SCAN+rVV10+SOC single point with density of states (4 atoms, 1,372 k-points): 14 s on 16 vCPUs (AMD EPYC).", "Together these used 11 vCPU-minutes."]}}